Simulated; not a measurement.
{"formula": "CeS2Br2", "space_group": "C2/m", "property": "band gap under pressure", "method": {"name": "r²SCAN+rVV10, from cells of slightly less and more volume with the shape and atoms relaxed, at 0 K", "program": "dft", "known_error": "In our tests of r²SCAN on nine mostly stiff crystals without moments, the gap's dE/d ln V was on average 1.0 eV from the measured one and its dE/dP 7 meV per GPa, though a soft crystal's error per GPa can be many times that."}, "notes": ["Its molecules, chains or layers are only weakly bound to one another, so the modulus, and any slope per GPa, is rough.", "The remaining notes are on the crystal's structure and ground state.", "r²SCAN leaves the 4f electron of trivalent Ce at the Fermi level, which can make an insulator a metal. A partly filled 4f shell has several states in r²SCAN, and a calculation can end in one that is up to 0.1 eV per atom above the lowest."], "caution": "Some of these results are doubtful; see the notes after them.", "values": {"gap_slope_with_pressure_meV_per_GPa": 12.3, "gap_slope_with_log_volume_eV": -0.17, "least_direct_gap_slope_with_log_volume_eV": -0.19, "hydrostatic_bulk_modulus_GPa": 13.7}, "structure": {"cell": {"a": 7.107, "b": 12.938, "c": 7.022, "beta": 112.02}, "sites": [["Ce", "4g", 0, 0.1474, 0], ["S", "4i", 0.1348, 0, 0.313], ["S", "4i", 0.3085, 0, 0.1382], ["Br", "8j", 0.2647, 0.3033, 0.2532]], "relaxed_in": "r²SCAN+rVV10", "starting_structure": "a calculated one from the Alexandria database"}, "ground_state": {"method": "r²SCAN+rVV10", "program": "dft", "energy_above_hull_meV_per_atom": 51, "band_gap_eV": 0.75, "magnetic_order": "none"}, "notes_on_the_results": {"notes": ["With 2% less and more volume (steps of 0.02 in ln V), and the shape and atoms relaxed, the pressure changes by +0.30 and −0.25 GPa, which is a bulk modulus of 13.7 GPa. Each 1% of volume changes a by 0.37%, b by 0.04% and c by 0.45%, and the angles too.", "The r²SCAN+rVV10 gap changes by +3 meV when squeezed and by −4 meV when stretched, so dE/d ln V is −0.17 eV and dE/dP is 12.3 meV per GPa.", "The least direct gap changes by +3 meV when squeezed and by −5 meV when stretched, so its dE/d ln V is −0.19 eV and its dE/dP is 13.9 meV per GPa.", "A slope of under 1 eV in the volume is within the method's error, so even its sign is unsure.", "The remaining notes are on the crystal's structure and ground state.", "The crystal's relaxation moved far from the starting structure.", "At its size, the gap in r²SCAN+rVV10 is typically 20 to 40% too narrow, by our tests, and can be under half the real one.", "Its Ce comes out tetravalent, with no moment, which is doubtful in a compound without N, O, F or Cl: in our tests Ce was trivalent in all 30 such compounds that had a gap and a measured structure, though most of their formulas ask for that. So the real crystal, if it exists, may have moments on Ce, and then a narrower gap or none, whatever the method's usual error."]}, "run_times": {"this_property": ["r²SCAN+rVV10 relaxation in a fixed cell, 9 runs (10 atoms, 135 k-points): from 9 s (1 step) to 22 s (4 steps) on 16 vCPUs (Intel Xeon), summing to 2.5 min.", "r²SCAN+rVV10 single point with band energies, 3 runs (10 atoms, 80 k-points): from 9 s (bands at 47 k-points) to 11 s (bands at 27 k-points) on 16 vCPUs (Intel Xeon), summing to 29 s.", "Together these used 48 vCPU-minutes."]}}